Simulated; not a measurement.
{"title": "Li dissolved in W", "series": ["Guests in W, on the host's site", "Li in elemental metals, on the host's site"], "method": "Plane-wave PAW DFT in our DFT code, in a neutral periodic cell of the ideal crystal, of fixed size, at 0 K, with no zero-point energy or spin–orbit coupling. The learned potential PET-OMat-S 1.0 proposed starting structures, and gives none of the values. r²SCAN relaxed them with quicker settings: a 2×2×2 k-mesh, a smearing of 0.2 eV, coarser grids, larger cores for a host's late metals, and plane waves that fade out around 390 eV. r²SCAN's energies are single points at those structures, on a 5×5×5 mesh (interpolated from a coarser one) with that cutoff at 390 eV and a search for lower electronic and magnetic states, and are extrapolated from a smearing of 0.1 eV to none. PBEsol, RPBE and optB86b-vdW gave single points on the coarse mesh, with spin only where r²SCAN has moments and with those structures stretched to each one's own lattice, and take r²SCAN's correction for the mesh.", "definitions": "A solution energy is that of putting one guest atom in the crystal, and is positive where that costs energy. The guest comes from body-centred cubic Li. A removed host atom joins the host. A relaxation volume is by how much the defect would swell a free crystal, from the cell's pressure. The strain energy is roughly what that swelling would take off the solution energy, and hasn't been taken off. A route's highest saddle includes the making of any vacancy, and so is its activation energy in equilibrium, along its easiest direction. Routes and sites that aren't listed aren't compared, and may be lower.", "known_errors": "These solution energies haven't been checked against measurements. In metals, solutes' activation energies by vacancies were on average 6% off the measured ones, and their differences 74%. That misses our mark for the differences. In tests, a final mesh 1.6 times as dense moved 9 solution energies by 0.03 eV on average (0.9% of their size, and 0.06 eV at most). Cells of twice the size moved 15 solution energies by 0.05 eV on average (1.4% of their size, and 0.19 eV at most). VASP in our DFT code's place moved 9 solution energies by 0.01 eV on average (0.3% of their size, and 0.03 eV at most).", "host": {"name": "W", "structure": "body-centred cubic", "space_group": "Im-3m (229)", "r²SCAN lattice constants, Å": [3.169, 3.169, 3.169], "r²SCAN bulk modulus, GPa": 319, "supercell": "108 sites, at least 13.44 Å from their images"}, "sites": {"on the W site": {"solution energy, eV": {"r²SCAN": 1.57, "PBEsol": 1.42, "RPBE": 1.37, "optB86b-vdW": 1.35}, "agreement": "r²SCAN, PBEsol, RPBE and optB86b-vdW put it from 1.35 to 1.57 eV, a spread of 14% of r²SCAN's value.", "in r²SCAN": {"guest's nearest atoms' distances, Å": {"W": [2.75, 2.75, 2.75, 2.75, 2.75, 2.75, 2.75, 2.76, 3.13, 3.13, 3.13, 3.13, 3.13, 3.13]}, "guest's Bader charge, e": 0.83, "guest's Bader volume, Å³": 2.9, "guest's moment, μB": 0.0, "relaxation volume, Å³": -2.4, "those distances in the perfect crystal, Å": {"W": [2.74, 2.74, 2.74, 2.74, 2.74, 2.74, 2.74, 2.74, 3.17, 3.17, 3.17, 3.17, 3.17, 3.17]}, "guest's distance from the site, Å": 0.0, "largest move of a host atom, Å": 0.04, "strain energy of the fixed cell, eV": 0.0, "atoms around the guest (x y z from it, Å)": "W 1.59 -1.59 -1.59; W 1.59 1.59 -1.59; W -1.59 1.59 -1.59; W 1.59 -1.59 1.59; W -1.59 -1.59 -1.59; W -1.59 1.59 1.59; W 1.59 1.59 1.59; W -1.59 -1.59 1.59; W 3.13 0.00 0.00; W -3.13 0.00 0.00; W 0.00 0.00 -3.13; W 0.00 -3.13 0.00; W 0.00 3.13 0.00; W 0.00 0.00 3.13"}}}, "compared": {"each route's highest saddle over the guest on its lowest site, eV": {"by vacancies": {"r²SCAN": 5.45, "PBEsol": 5.19, "RPBE": 4.9, "optB86b-vdW": 5.03}}}, "run_times": ["r²SCAN relaxation of the perfect supercell, in our DFT code (108 atoms): 88 s on 16 vCPUs (AMD EPYC).", "r²SCAN single points at the full cutoff, on the fine mesh with a search for lower electronic states, and on the coarse mesh, in our DFT code, 2 runs (108 atoms): 677 to 2,444 s each on 16 vCPUs (AMD EPYC, Intel Xeon).", "single points in PBEsol, RPBE, optB86b-vdW, in our DFT code, 2 runs (108 atoms): 211 to 304 s each on 8 vCPUs (AMD EPYC).", "relaxations of a reference crystal or molecule in each functional, in our DFT code, 4 runs (1 to 2 atoms): 4 to 13 s each on 8 vCPUs (AMD EPYC).", "a search for single sites' forms with the learned potential PET-OMat-S 1.0, which only proposes structures (108 atoms): 49 s on 4 vCPUs (AMD EPYC).", "r²SCAN relaxations of one site, in our DFT code (108 atoms): 178 s on 8 vCPUs (AMD EPYC)."]}